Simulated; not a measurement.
{"reaction": "Cu(dmamp)2 → Cu(dmamp) + dmamp", "what": "Loss of dmamp from bis(1-dimethylamino-2-methyl-2-propoxo)copper as a radical, in the gas", "ligands": {"dmamp": "1-dimethylamino-2-methyl-2-propoxo"}, "about": "Each species is calculated as one uncharged molecule in vacuum, in its lowest form found, whatever its form in a real solid, liquid or vapour. Molecules are chosen to fill series, and some have never been made.", "series": ["Loss of dmamp from M(dmamp)2 as a radical, in the gas", "Loss of X from CuX2 as a radical, in the gas"], "method": {"program": "The DFT code, in Gaussian basis sets, with all electrons and scalar relativity (X2C).", "structures": "Shapes, conformers and spins were searched with the learned potential OrbMol-v2. The lowest few of each spin were then relaxed in PBE0-D3(BJ), which also gave the harmonic vibrations. That used x2c-TZVPPall on C and H, and the energies' basis on other atoms.", "energies": "Single points on those structures, each with a search for lower electronic states, in x2c-TZVPPall (quadruple zeta from K on) with added diffuse functions, and with no counterpoise correction. Open shells are unrestricted, and so is a singlet where that lowers it. Each species has the spin that is lowest in ωB97M-V, which is the main method. ωB97M(2) is a double hybrid. Its second-order term can fail badly for a partly filled d shell, above all in the first row.", "thermal_terms": "An ideal gas at 1 bar, of rigid rotors with PBE0-D3(BJ)'s unscaled harmonic vibrations. The entropy of modes under about 100 cm⁻¹ is damped by Grimme's formula. Only one conformer counts, so entropies and free energies of floppy molecules are rough. All the methods share these terms, and the spin–orbit shift.", "charges_and_bond_orders": "Intrinsic charges and spin populations come from the DFT code's own form of intrinsic atomic orbitals, and bond orders are Wiberg–Mayer indices in similar orbitals.", "spin_orbit_coupling": "Only degenerate radicals' first-order lowering is counted, from their PBE0 orbitals, or for a free atom from the DFT code's built-in PBE atom."}, "check_against_measurements": "This reaction counts as unchecked, as the check had too few cases like it. On 30 measured transition metals' bond enthalpies (nearly all to F, Cl or methyl, and none of them to Zr or Hf), ωB97M-V is off by a mean of 18 kJ/mol (4.8%), and passes the marks that were set beforehand.", "check_of_the_search": "Of 139 random reactions that were searched again, with 2.5 times the effort and other random starts, 0 of 263 species and 2 of 32 saddles came out over 4 kJ/mol lower. The largest fall in a barrier was 41 kJ/mol (13%). The reaction enthalpies moved by a mean of 0.1 kJ/mol (0.04%). That leaves out 1 whose repeat hadn't ended.", "products_less_reactants": {"enthalpy_at_298_K_kJ_per_mol": {"ωB97M-V": 360.3, "PBE0-D3(BJ)": 349.9, "r²SCAN-D4": 362.8, "ωB97M(2)": 351.1}, "agreement": "The 4 values agree on its sign. They span 13 kJ/mol, or 4% of ωB97M-V's.", "its_parts_kJ_per_mol": {"ωB97M-V electronic energy": 373.6, "spin–orbit shift": 0.0, "PBE0-D3(BJ) zero-point energy": -15.9, "heating to 298 K": 2.5}, "PBE0-D3(BJ)_entropy_at_298_K_J_per_mol_K": 230, "ωB97M-V_Gibbs_energy_at_1_bar_kJ_per_mol": {"298 K": 292, "500 K": 244, "700 K": 196}, "D3(BJ)_dispersion's_part_of_PBE0's_value_kJ_per_mol": 28.2}, "the_broken_bond_in_PBE0-D3(BJ)": {"ligand": "dmamp", "binds": "by 2 of its 2 possible donor atoms", "distances_Å": {"Cu–O": 1.861, "Cu–N": 2.065}, "sum_of_those_bonds'_orders": 0.65, "ligand's_intrinsic_charge_e": -0.59, "ligand's_Bader_charge_e": -0.55, "electronic_energy_to_part_the_unrelaxed_fragments_kJ_per_mol": 422, "their_relaxation_afterwards_kJ_per_mol": {"the rest": -19, "the ligand": -38}}, "ceilings_on_the_rate": {"method": "A rough ceiling, as no path was searched: the equilibrium constant, times the rate at which the two products would rejoin if every collision of hard spheres 5 Å across did so, and at most kT/h. A barrier to rejoining, a change of spin or the need to line up makes the real rate lower, perhaps by powers of ten. It's the forward rate alone, in the high-pressure limit, so a small molecule at a reactor's pressure can be far slower, and a surface far faster. The rates aren't checked against measurements, and an error of 10 kJ/mol changes one 8-fold at 300 °C. The methods share their entropies, whose error can be tenfold too, and isn't in the spread.", "200 °C": {"log10_of_the_rate_per_s": {"ωB97M-V": -17.9, "PBE0-D3(BJ)": -16.8, "r²SCAN-D4": -18.2, "ωB97M(2)": -16.9}, "spread_across_methods_in_powers_of_ten": 1.4, "in_ωB97M-V": {"set_by": "the products' parting", "ΔH_kJ_per_mol": 359, "log10_of_the_prefactor_of_exp(−ΔH/RT)_per_s": 21.7}}, "300 °C": {"log10_of_the_rate_per_s": {"ωB97M-V": -11.0, "PBE0-D3(BJ)": -10.0, "r²SCAN-D4": -11.2, "ωB97M(2)": -10.2}, "spread_across_methods_in_powers_of_ten": 1.2, "in_ωB97M-V": {"set_by": "the products' parting", "ΔH_kJ_per_mol": 358, "log10_of_the_prefactor_of_exp(−ΔH/RT)_per_s": 21.7}}, "400 °C": {"log10_of_the_rate_per_s": {"ωB97M-V": -6.1, "PBE0-D3(BJ)": -5.3, "r²SCAN-D4": -6.3, "ωB97M(2)": -5.4}, "spread_across_methods_in_powers_of_ten": 1.0, "in_ωB97M-V": {"set_by": "the products' parting", "ΔH_kJ_per_mol": 357, "log10_of_the_prefactor_of_exp(−ΔH/RT)_per_s": 21.6}}}, "species": [{"species": "Cu(dmamp)2", "name": "bis(1-dimethylamino-2-methyl-2-propoxo)copper", "formula": "C12H28CuN2O2", "spin": "doublet", "⟨S²⟩_in_ωB97M-V": 0.753, "starts_relaxed": {"by the learned potential": 32, "by DFT, until clearly higher": 2}, "in_PBE0-D3(BJ)": {"bonds_to_the_centre": [{"ligand": "dmamp", "count": 2, "binds": "by 2 of its 2 possible donor atoms", "distances_Å": {"Cu–O": 1.861, "Cu–N": 2.065}, "sum_of_those_bonds'_orders": 0.65, "ligand's_intrinsic_charge_e": -0.59}], "angles_degrees": {"N–Cu–N": [178], "N–Cu–O": [87, 93], "O–Cu–O": [179]}, "centre's_charge_e": {"intrinsic": 1.17, "Bader": 1.1}, "centre's_intrinsic_spin_population": 0.63, "dipole_moment_D": 0.12, "highest_filled_level_eV": -5.53, "orbital_gap_eV": 4.59, "zero_point_energy_kJ_per_mol": 1053.2, "entropy_at_298_K_J_per_mol_K": 611, "strongest_harmonic_infrared_bands_[cm⁻¹,km/mol]": [[1238, 160], [3007, 218], [3023, 137], [3038, 139], [3115, 140]], "atoms_Å": "Cu 0.000 0.000 0.000; O 1.688 0.751 -0.226; C 1.904 1.203 -1.520; C 3.004 2.260 -1.514; C 2.342 0.043 -2.421; C 0.609 1.875 -2.018; N -0.584 1.093 -1.651; C -1.043 0.207 -2.719; C -1.698 1.946 -1.239; H 2.732 3.074 -0.839; H 3.932 1.815 -1.153; H 3.183 2.672 -2.511; H 3.307 -0.328 -2.073; H 1.638 -0.789 -2.357; H 2.442 0.338 -3.469; H 0.534 2.834 -1.502; H 0.621 2.075 -3.096; H -1.426 0.791 -3.565; H -0.226 -0.417 -3.072; H -1.831 -0.432 -2.324; H -2.509 1.312 -0.884; H -1.379 2.596 -0.425; H -2.047 2.568 -2.074; O -1.700 -0.714 0.254; C -1.686 -1.871 1.019; C -1.351 -3.082 0.143; C -3.060 -2.086 1.645; C -0.673 -1.679 2.165; N 0.566 -1.038 1.693; C 1.084 -0.064 2.652; C 1.626 -1.995 1.379; H -2.151 -3.221 -0.587; H -1.247 -4.005 0.720; H -0.431 -2.915 -0.420; H -3.086 -2.970 2.288; H -3.803 -2.212 0.856; H -3.339 -1.211 2.236; H -1.134 -0.996 2.881; H -0.445 -2.613 2.693; H 1.936 0.447 2.203; H 1.391 -0.555 3.585; H 0.314 0.672 2.878; H 1.980 -2.490 2.292; H 1.260 -2.756 0.694; H 2.448 -1.459 0.907"}}, {"species": "Cu(dmamp)", "name": "(1-dimethylamino-2-methyl-2-propoxo)copper", "formula": "C6H14CuNO", "spin": "singlet", "spins_tried": ["singlet", "triplet"], "starts_relaxed": {"by the learned potential": 30, "by DFT, until clearly higher": 2}, "in_PBE0-D3(BJ)": {"bonds_to_the_centre": [{"ligand": "dmamp", "count": 1, "binds": "by 2 of its 2 possible donor atoms", "distances_Å": {"Cu–O": 1.862, "Cu–N": 2.05}, "sum_of_those_bonds'_orders": 0.69, "ligand's_intrinsic_charge_e": -0.63}], "angles_degrees": {"N–Cu–O": [98]}, "centre's_charge_e": {"intrinsic": 0.63, "Bader": 0.57}, "dipole_moment_D": 5.13, "highest_filled_level_eV": -5.18, "orbital_gap_eV": 3.79, "zero_point_energy_kJ_per_mol": 523.2, "entropy_at_298_K_J_per_mol_K": 429, "strongest_harmonic_infrared_bands_[cm⁻¹,km/mol]": [[2997, 80], [3006, 70], [3039, 39], [3104, 42], [3114, 67]], "atoms_Å": "Cu 0.000 0.000 0.000; O -0.757 -0.300 1.675; C -0.545 0.901 2.334; C -1.661 1.108 3.360; C 0.796 0.871 3.075; C -0.651 2.121 1.363; N 0.147 2.042 0.112; C 1.493 2.582 0.291; C -0.519 2.784 -0.957; H -2.632 1.101 2.860; H -1.551 2.045 3.914; H -1.643 0.280 4.070; H 0.747 0.105 3.850; H 1.603 0.581 2.399; H 1.048 1.826 3.546; H -0.415 3.059 1.882; H -1.697 2.161 1.054; H 1.451 3.647 0.558; H 2.015 2.049 1.080; H 2.057 2.477 -0.636; H -1.507 2.364 -1.140; H 0.069 2.714 -1.873; H -0.630 3.845 -0.695"}}, {"species": "dmamp", "name": "1-dimethylamino-2-methyl-2-propoxyl radical", "formula": "C6H14NO", "smiles": "CN(C)CC(C)(C)[O]", "spin": "doublet", "⟨S²⟩_in_ωB97M-V": 0.758}], "run_times": ["search over shapes, conformers and spins, with the learned potential OrbMol-v2, 3 runs (22 to 45 atoms): 70 to 384 s each on 4 vCPUs (AMD EPYC).", "PBE0-D3(BJ) relaxations and vibrations, in the DFT code (45 atoms): 5,642 s on 16 vCPUs (AMD EPYC).", "single points in four functionals, with PBE0's charges and bond orders, in the DFT code (45 atoms): 569 s on 16 vCPUs (AMD EPYC).", "PBE0-D3(BJ) relaxations and vibrations, in the DFT code, 2 runs (22 to 23 atoms): 129 to 372 s each on 8 vCPUs (AMD EPYC).", "single points in four functionals, with PBE0's charges and bond orders, in the DFT code, 2 runs (22 to 23 atoms): 93 to 819 s each on 8 vCPUs (AMD EPYC).", "PBE0-D3(BJ) single points of the two unrelaxed fragments, in the DFT code (23 atoms): 33 s on 16 vCPUs (AMD EPYC)."]}